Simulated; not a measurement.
{"formula": "SrFeSi", "space_group": "P4/nmm", "property": "band gap", "method": {"name": "HSE06, without phonons or spin–orbit coupling", "program": "dft", "known_error": "In our tests HSE06 closed several narrow gaps, of up to 0.3 eV, and an optical one of 0.75 eV. A zero can also be false where the real crystal has a lower symmetry."}, "notes": ["The remaining notes are on the crystal's structure and ground state.", "r²SCAN puts the magnetic metals Cr, Fe and Co too low in energy beside many of their compounds, so one that has been made can seem unstable, most of all where that element is among its competing phases.", "r²SCAN+rVV10 can give a metal moments that are too large, or that the real one lacks, and can choose the wrong order."], "caution": "The crystal's structure or ground state is in some doubt; see the notes after the results.", "structure": {"origin_choice": 2, "cell": {"a": 3.978, "c": 9.107}, "sites": [["Sr", "2c", 0.25, 0.25, 0.3034], ["Fe", "2a", 0.75, 0.25, 0], ["Si", "2c", 0.25, 0.25, 0.8592]], "relaxed_in": "r²SCAN+rVV10", "starting_structure": "a calculated one from the Alexandria database"}, "values": {"band_gap_eV": 0.0}, "ground_state": {"method": "r²SCAN+rVV10", "program": "dft", "energy_above_hull_meV_per_atom": 130, "band_gap_eV": 0.0, "magnetic_order": "antiferromagnetic"}, "notes_on_the_results": {"notes": ["The bands touch, cross or nearly do, so any gap is under 0.05 eV.", "The band edges aren't followed once the gap has closed, so how far the bands overlap or have crossed is unknown.", "The remaining notes are on the crystal's structure and ground state.", "In its magnetic order, a distortion strains the crystal by up to 1.9% and shifts atoms by up to 0.09 Å, which is averaged out in the structure that is given."]}, "run_times": {"this_property": ["HSE06 single point with band energies (24 atoms, 45 k-points, bands at 12 k-points, spin-polarised): 1.9 min on 32 vCPUs (AMD EPYC).", "HSE06 single point (24 atoms, 45 k-points, spin-polarised): 53 s on 32 vCPUs (AMD EPYC).", "Together these used 87 vCPU-minutes."]}}